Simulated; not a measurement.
{"step": "Ru(acac)3* → Ru(acac)2* + acac*", "covered_by": "Zn*, 25 in the cell, or 15.7 a nm²", "abbreviations": {"acac": "acetylacetonate, C5H7O2"}, "face": "Ru(0001)", "about": "Part of a network of reactions for the thermal atomic layer deposition of Ru on itself. The slab was cut from the crystal at rev-vdW-DF2's lattice (a = 2.711, c = 4.276 Å), and is 6.4 Å thick, with its lowest 50% of atoms held. In rev-vdW-DF2's tests of this slab with Cl, CO and an adatom, a finer k-mesh than the energies' moved an energy of adsorption by up to 0.01 eV (0.5%), a wider cell (where the site was the same) by 0.01 eV (0.6%), and more held layers by 0.07 eV (3.3%), where the percentages are of those energies' mean size.", "method": "Plane-wave PAW DFT in our DFT code. rev-vdW-DF2 made the structures and vibrations, from starts that learned potentials proposed, and r²SCAN+rVV10, optB88-vdW and RPBE are single points on those structures. optB88-vdW is close kin to rev-vdW-DF2, so their agreement shows little. RPBE has no dispersion, so it binds large fragments too weakly, to the slab and to each other. A star marks what is adsorbed. Energies are electronic, with no zero-point energy unless they say so. PET-MAD ran with D3 dispersion. The slab is Ru100, with its lowest 50 atoms held, in a cell of 1.59 nm² by 30 Å, with a dipole correction. Its k-mesh is 2×2 shifted for structures and 3×3 shifted for energies, which are extrapolated from a Gaussian smearing of 0.2 eV. Each energy had a search for lower electronic states. rev-vdW-DF2's also tested for a magnet, and the other methods have spin only where it found one. In a bond or a structure the slab's atoms are marked (s) and the layer's (l), and z is from the slab's highest atom under the layer alone. Atoms count as bonded within 1.22 times the sum of their covalent radii plus 0.1 Å, and hollows of different stacking aren't told apart. Wavenumbers are with the slab held still, so by the reduced mass the stretch of a bond to one of its atoms is too low, by up to about half where that atom is much the lighter. The layer is held still too, so the stretch of a heavy atom's bond to one of its light atoms can be several times too low. The layer serves as the surface. Its atoms stay near their places in the lowest arrangement found in which all touch the slab, and none of the slab's moves by over about 1.8 Å. Each energy is taken against that layer alone. Whatever the equation names is added to the whole layer. Whether such a layer would form, or last at a process's temperature, isn't tested here. Each reactant and product is at its lowest found, in a cell of its own with the whole layer. But Ru(acac)3* was sought by landing the free molecule, so a lower form may lie behind a barrier. A path may pass through such a form, and the values still count from the given one.", "the_layer_alone_in_rev-vdW-DF2": {"copies_by_their_bonds": {"Zn to 3 Ru": 25}, "contacts_of_bonding_length_between_copies": {"Zn–Zn": 75}}, "search": "The learned potential PET-MAD began 32 scans, and refined the lowest. DFT tried 2 of its lowest paths, and a lower one may exist. Moves between sites are taken to be faster than the step.", "known_errors": ["Against 15 barriers of small molecules on Ru, Rh, Ir and NiAl, derived from measurements (three are those of functionals that match molecular beams, one of them RPBE), the mean absolute error was 0.41 eV (46% of the mean size) in rev-vdW-DF2, 0.50 (55%) in r²SCAN+rVV10, 0.35 (39%) in optB88-vdW and 0.16 (18%) in RPBE. On average rev-vdW-DF2 put the 7 from the gas 0.56 eV (77%) too low, the 5 splittings on the surface 0.29 eV (31%) too low and the 3 recombinations 0.28 eV (22%) too high. In rev-vdW-DF2, 29 differences between them of over 0.2 eV (0.87 on average) were 58% off, and 86% had the right sign. So rev-vdW-DF2 missed our pass mark (0.2 eV and 25%, with differences under 50% off and 85% right in sign). RPBE met it. Trends between faces are barely tested. No measured case had a halogen, a precursor or a large ligand, or was on Mo or a silicide.", "In all 26 whole reactions that were checked against tabulated enthalpies (of metal halides, carbonyls and RuO₄), all four methods put the way from the gaseous precursor to the film too far uphill, by a mean 1.6 to 1.9 eV a molecule (47% to 57% of the mean size). Their spread doesn't show this error, and how it's shared among the steps is unknown.", "That check is of clean faces. Among spectators only two values were checked, water's binding among O on Ru and CO's barrier to burning among O on Rh (with 0.44 of a layer, against the measured 0.5), and the mean absolute error was 0.18 eV (20% of the mean size) in rev-vdW-DF2, 0.33 (37%) in r²SCAN+rVV10, 0.18 (21%) in optB88-vdW and 0.27 (30%) in RPBE. These are too few for a pass.", "A lower arrangement may exist. A fragment that is no step's reactant has seldom had such a start.", "Of 161 random states and tops on covered faces, a search twice as long from another seed found one lower by over 0.1 eV for 29 (18%), by 1.12 eV at most, and only a higher one for 25. It found one for 1 of the 2 that had none.", "In 14 random cases with no spin in the narrower cells, VASP's r²SCAN+rVV10 gave the saddles' heights over their two ends within 0.008 eV of this program's on average (1.0% of their mean size), and 0.04 eV at worst."], "outcome": "The top is a saddle that was converged on DFT's forces, with a negative curvature along its mode. DFT relaxations from its two sides gave the structures before and after it. Those could stop at 0.05 eV/Å, so either may be a shelf and no true minimum. It's the highest point of a path of several stages, not all of which DFT followed. The reactants are still whole on both sides of this saddle, so it only changes how they're bound. A further search went on from there towards the products, and its top lies 0.92 eV lower in rev-vdW-DF2.", "top_above_the_reactants_eV": {"covered": {"rev-vdW-DF2": 0.71, "r²SCAN+rVV10": 0.46, "optB88-vdW": 0.59, "RPBE": 2.62, "range": "2.16 eV, 197% of their mean size (0.25 eV without RPBE)"}, "clean": {"rev-vdW-DF2": 0.41, "r²SCAN+rVV10": 0.45, "optB88-vdW": 0.37, "RPBE": 0.32}}, "top_above_the_free_molecule_eV": {"covered": {"rev-vdW-DF2": 0.14, "r²SCAN+rVV10": -0.28, "optB88-vdW": -0.17, "RPBE": 2.9, "range": "3.18 eV, 364% of their mean size (0.42 eV without RPBE)", "signs": "differ"}, "clean": {"rev-vdW-DF2": -2.89, "r²SCAN+rVV10": -3.43, "optB88-vdW": -2.86, "RPBE": 1.33}}, "rise_of_the_top_from_the_clean_face_eV": {"rev-vdW-DF2": 3.03, "r²SCAN+rVV10": 3.15, "optB88-vdW": 2.68, "RPBE": 1.58, "range": "1.57 eV, 60% of their mean size (0.47 eV without RPBE)", "signs": "agree"}, "rates": {"about": "By transition-state theory, at kT/h over the highest in free energy of the top and the two sides, with no tunnelling, diffusion or count of equivalent paths. Where two fragments meet, a constant is per site, and is to be multiplied by both coverages. The adsorbate's atoms vibrate harmonically on a rigid slab, with imaginary modes and those under 50 cm⁻¹ raised to that, which understates the entropy of what is loosely bound. They leave out the layer's own vibrations and the entropy of its arrangements. The products apart have no energy here, so no rise to them is counted.", "°C": [200, 300, 400], "forward": {"rev-vdW-DF2_zero_point_change_to_the_top_eV": -0.05, "rev-vdW-DF2_prefactor_over_the_top_at_300_°C_per_s": "2.6e+11", "log10_rate_constant_per_s": {"rev-vdW-DF2": [4.4, 5.7, 6.5], "r²SCAN+rVV10": [7.1, 7.9, 8.4], "optB88-vdW": [5.7, 6.7, 7.4], "RPBE": [-15.9, -11.1, -7.8], "range": [23.0, 19.0, 16.2], "range_without_RPBE": [2.7, 2.2, 1.9]}}, "from_the_gas": {"about": "Of an ideal gas that is trapped at every collision, and then either leaves or takes this step, on 15 sites a nm².", "collisions_per_site_and_s_at_10_Pa": [4000.0, 3700.0, 3400.0], "log10_chance_per_collision": {"rev-vdW-DF2": [-9.7, -9.3, -9.0], "r²SCAN+rVV10": [-5.1, -5.6, -5.8], "optB88-vdW": [-6.3, -6.5, -6.6], "RPBE": [-39.1, -33.6, -29.7], "range": [34.0, 28.0, 23.9], "range_without_RPBE": [4.6, 3.7, 3.2]}}}, "in_rev-vdW-DF2": {"apart": {"Ru(acac)3*": "no bond to the slab"}, "along_the_path": {"before": {"eV_against_the_top_on_the_structures_mesh": -0.56, "parting_Ru1–O7_Å": 2.01, "bonded": "no bond to the slab"}, "top": {"eV_against_the_top_on_the_structures_mesh": 0.0, "parting_Ru1–O7_Å": 2.08, "bonded": "Ru to 1 Zn; O to 1 Zn"}, "after": {"eV_against_the_top_on_the_structures_mesh": -1.24, "parting_Ru1–O7_Å": 2.11, "bonded": "Ru to 3 Zn; O to 2 Zn"}}, "at_the_top": {"bonds_to_the_slab_Å": {"Ru1–Zn(l)": [2.97], "O15–Zn(l)": [2.04]}, "own_bonds_Å": {"C2–C6": 1.51, "Ru1–O7": 2.08, "C6–O7": 1.27, "C6–C8": 1.42, "C8–C10": 1.39, "C10–C11": 1.5, "C10–O15": 1.31, "C16–C20": 1.51, "Ru1–O21": 2.01, "C20–O21": 1.28, "C20–C22": 1.41, "C22–C24": 1.4, "C24–C25": 1.51, "Ru1–O29": 2.0, "C24–O29": 1.29, "C30–C34": 1.5, "Ru1–O35": 2.08, "C34–O35": 1.29, "C34–C36": 1.42, "C36–C38": 1.43, "C38–C39": 1.51, "Ru1–O43": 2.03, "C38–O43": 1.27}, "bader_charge_e": -0.69, "bader_charges_e": {"Ru1": 1.27, "C2": 0.01, "C6": 0.78, "O7": -1.09, "C8": -0.06, "C10": 0.69, "C11": -0.0, "O15": -1.17, "C16": 0.02, "C20": 0.75, "O21": -1.07, "C22": -0.05, "C24": 0.69, "C25": 0.03, "O29": -1.04, "C30": -0.0, "C34": 0.73, "O35": -1.11, "C36": -0.13, "C38": 0.76, "C39": 0.01, "O43": -1.09}, "work_function_eV": {"the_layer_alone": 4.74, "with_it": 3.55}, "wavenumbers_cm-1": "77i 65i 27 34 42 45 55 57 66 82 91 95 103 110 125 130 141 149 155 164 169 176 178 183 204 215 227 237 247 259 266 279 303 309 313 332 388 415 427 436 439 453 508 510 529 534 591 596 605 615 640 650 664 677 734 764 809 893 904 920 923 925 936 967 982 989 990 998 1000 1001 1002 1006 1010 1014 1015 1155 1181 1182 1230 1248 1258 1324 1331 1335 1339 1345 1347 1348 1378 1394 1399 1403 1409 1411 1412 1416 1417 1421 1423 1427 1431 1448 1462 1488 1498 1499 1521 1538 2864 2919 2923 2938 2943 2946 2976 2983 2991 2998 3001 3003 3028 3029 3030 3044 3048 3049 3065 3086 3103", "structure_Å": "Ru1 0.00 0.00 5.13; C2 2.06 -3.67 6.34; H3 2.96 -4.16 5.95; H4 2.14 -3.66 7.44; H5 1.17 -4.24 6.05; C6 1.95 -2.26 5.82; O7 0.80 -1.90 5.41; C8 3.08 -1.41 5.84; H9 3.92 -1.67 6.50; C10 3.22 -0.30 5.02; C11 4.36 0.65 5.23; H12 5.19 0.45 4.53; H13 4.76 0.56 6.25; H14 4.02 1.68 5.05; O15 2.38 -0.08 4.04; C16 2.16 2.81 7.53; H17 3.12 2.34 7.78; H18 1.83 3.41 8.39; H19 2.32 3.47 6.67; C20 1.15 1.75 7.16; O21 1.34 1.21 6.02; C22 0.14 1.39 8.08; H23 0.14 1.91 9.04; C24 -0.82 0.40 7.90; C25 -1.79 0.06 9.00; H26 -2.82 0.27 8.67; H27 -1.73 -1.02 9.23; H28 -1.58 0.63 9.92; O29 -1.02 -0.30 6.82; C30 -3.79 -1.78 5.26; H31 -4.82 -1.49 5.00; H32 -3.56 -2.76 4.82; H33 -3.72 -1.88 6.35; C34 -2.77 -0.75 4.86; O35 -1.60 -1.20 4.57; C36 -3.14 0.62 4.88; H37 -4.21 0.80 5.04; C38 -2.31 1.75 5.14; C39 -2.96 3.05 5.53; H40 -2.34 3.90 5.22; H41 -3.05 3.08 6.63; H42 -3.97 3.15 5.11; O43 -1.04 1.75 5.15; Zn(l) -0.26 0.72 2.27; Zn(l) 2.52 0.82 2.21"}}, "notes": ["Ru(acac)3* is bound differently on the clean face (Ru to 1 Ru; C to 1 Ru (×5); O to 1 Ru (×3)), so the two faces' values are of unlike states.", "Ru(acac)3* is taken as it lands from the gas, with no full bond from its Ru to the slab. A form with one may be much lower, and may be the one in which it lands on another face.", "On the clean face, the reactants are still whole on both sides of the saddle, so it only changes how they're bound.", "The two faces' tops are bound in unlike ways, so their difference includes a change of path.", "In RPBE the reactant lies above the free molecule at this structure, so barriers and rates from that state mean little there."], "run_times": ["a search for a fragment's layers with the learned potential PET-MAD (129 atoms): 1,921 s on 16 vCPUs (Intel Xeon).", "anneals by molecular dynamics, and relaxations with a learned potential, and not DFT (125 atoms): 133 s on one shared H100.", "relaxations with a learned potential, and not DFT (125 atoms): 1 s on one shared H100.", "rev-vdW-DF2 relaxation of a slab in our DFT code, 2 runs (125 atoms): 103 to 199 s each on 16 vCPUs (AMD EPYC, Intel Xeon).", "rev-vdW-DF2 single point on a slab in our DFT code, with a search for lower electronic states, 2 runs (125 atoms): 157 to 946 s each on 16 vCPUs (AMD EPYC, Intel Xeon).", "a search for a fragment's poses with the learned potential PET-MAD (168 atoms): 2,516 s on 16 vCPUs (AMD EPYC).", "a search for a step's saddles with the learned potential PET-MAD, 2 runs (168 atoms): 3,551 to 3,751 s each on 16 vCPUs (Intel Xeon).", "rev-vdW-DF2 search for a saddle and its ends in our DFT code, with the learned potential PET-MAD choosing the steps, 2 runs (168 atoms): 8,549 to 21,688 s each on 16 vCPUs (AMD EPYC, Intel Xeon).", "a run of our DFT code that needed more memory, 2 runs (125 to 168 atoms): 373 to 566 s each on 16 vCPUs (Intel Xeon).", "rev-vdW-DF2 single point on a slab in our DFT code, with a search for lower electronic states, 2 runs (125 to 168 atoms): 466 to 656 s each on 32 vCPUs (AMD EPYC).", "r²SCAN+rVV10 single point on a slab in our DFT code, with a search for lower electronic states, 2 runs (125 to 168 atoms): 500 to 1,834 s each on 16 vCPUs (AMD EPYC, Intel Xeon).", "optB88-vdW single point on a slab in our DFT code, with a search for lower electronic states, 2 runs (125 to 168 atoms): 170 to 237 s each on 16 vCPUs (AMD EPYC, Intel Xeon).", "RPBE single point on a slab in our DFT code, with a search for lower electronic states, 2 runs (125 to 168 atoms): 166 to 259 s each on 16 vCPUs (Intel Xeon).", "rev-vdW-DF2 force constants of an adsorbate by finite differences in our DFT code, 8 runs (168 atoms): 2,105 to 4,683 s each on 16 vCPUs (AMD EPYC, Intel Xeon)."]}